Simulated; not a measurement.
{"formula": "Li4(BH4)(NH2)3", "space_group": "I2_13", "property": "Raman spectrum", "method": {"name": "harmonic modes at Γ, from force constants, Born charges and Raman tensors by perturbation theory in r²SCAN, with Placzek's formula for a powder's areas at 532 nm and 300 K, off resonance", "program": "The DFT code, with our own scripts for the modes, their symmetries and their areas", "known_error": "In our tests on 40 insulators, half of 110 measured Raman lines were met within 1.4%, and nine in ten within 7%; the line of largest area was the one that is measured strongest in 8 of 10 crystals (whose spectra we took from memory), and no efficiency was set against a measured one."}, "notes": ["Strongest means of largest area. Widths aren't calculated, and a narrow line may stand taller.", "Only a few kinds of bond are examined in naming a mode's motion, so it may also stretch others.", "Polar modes are given at their transverse frequencies, with only the Raman area that is scattered within about 15 cm⁻¹ of those. Their longitudinal and oblique waves scatter at other frequencies, and are left out of the lines, the total and the shares.", "Stability away from Γ wasn't calculated.", "The remaining notes are on the crystal's structure and ground state.", "The gap in r²SCAN is typically 20 to 30% too narrow, by our tests."], "caution": "Some of these results are doubtful; see the notes after them.", "values": {"lines_allowed_by_symmetry": 88, "strongest_line_cm-1": 3416, "strongest_line_percent_of_area": 25, "strongest_line_efficiency_1e-9_per_cm_per_sr": 130, "total_efficiency_1e-9_per_cm_per_sr": 520, "lines": [{"frequency_cm-1": 100, "symmetry": "T", "area_percent_of_strongest": 4, "kinetic_energy_and_motion": "N 42%, Li 36%, H 17%"}, {"frequency_cm-1": 132, "symmetry": "T", "area_percent_of_strongest": "<1", "kinetic_energy_and_motion": "N 46%, H 30%, Li 21%; shifts NH₂ groups"}, {"frequency_cm-1": 133, "symmetry": "T", "area_percent_of_strongest": 2, "kinetic_energy_and_motion": "Li 29%, B 28%, N 27%"}, {"frequency_cm-1": 144, "symmetry": "T", "area_percent_of_strongest": "<1", "kinetic_energy_and_motion": "N 37%, Li 25%, B 19%"}, {"frequency_cm-1": 155, "symmetry": "E", "area_percent_of_strongest": "<1", "kinetic_energy_and_motion": "N 43%, Li 30%"}, {"frequency_cm-1": 159, "symmetry": "T", "area_percent_of_strongest": 1, "kinetic_energy_and_motion": "Li 51%, N 30%, H 16%"}, {"frequency_cm-1": 180, "symmetry": "T", "area_percent_of_strongest": "<1", "kinetic_energy_and_motion": "Li 37%, N 22%, B 22%"}, {"frequency_cm-1": 181, "symmetry": "E", "area_percent_of_strongest": "<1", "kinetic_energy_and_motion": "N 54%, H 27%; shifts NH₂ groups"}, {"frequency_cm-1": 184, "symmetry": "A", "area_percent_of_strongest": 1, "kinetic_energy_and_motion": "N 62%; shifts NH₂ groups"}, {"frequency_cm-1": 200, "symmetry": "T", "area_percent_of_strongest": "<1", "kinetic_energy_and_motion": "N 29%, Li 26%, H 24%"}, {"frequency_cm-1": 205, "symmetry": "A", "area_percent_of_strongest": 8, "kinetic_energy_and_motion": "B 36%, Li 27%, H 26%"}, {"frequency_cm-1": 207, "symmetry": "T", "area_percent_of_strongest": "<1", "kinetic_energy_and_motion": "B 30%, Li 28%, H 25%"}, {"frequency_cm-1": 225, "symmetry": "T", "area_percent_of_strongest": 3, "kinetic_energy_and_motion": "H 47%, N 23%, Li 20%"}, {"frequency_cm-1": 240, "symmetry": "E", "area_percent_of_strongest": 2, "kinetic_energy_and_motion": "B 45%, H 36%; shifts BH₄ groups"}, {"frequency_cm-1": 242, "symmetry": "T", "area_percent_of_strongest": 1, "kinetic_energy_and_motion": "N 44%, Li 25%, H 22%"}, {"frequency_cm-1": 252, "symmetry": "T", "area_percent_of_strongest": 1, "kinetic_energy_and_motion": "H 32%, Li 27%, N 24%"}, {"frequency_cm-1": 277, "symmetry": "A", "area_percent_of_strongest": 5, "kinetic_energy_and_motion": "N 56%, H 27%, Li 15%; shifts NH₂ groups"}, {"frequency_cm-1": 295, "symmetry": "T", "area_percent_of_strongest": 4, "kinetic_energy_and_motion": "Li 45%, H 31%, N 22%"}, {"frequency_cm-1": 303, "symmetry": "E", "area_percent_of_strongest": 2, "kinetic_energy_and_motion": "N 40%, Li 37%, H 19%"}, {"frequency_cm-1": 306, "symmetry": "T", "area_percent_of_strongest": "<1", "kinetic_energy_and_motion": "Li 41%, N 34%"}, {"frequency_cm-1": 311, "symmetry": "T", "area_percent_of_strongest": "<1", "kinetic_energy_and_motion": "Li 52%, H 31%"}, {"frequency_cm-1": 313, "symmetry": "T", "area_percent_of_strongest": "<1", "kinetic_energy_and_motion": "H 46%, Li 26%, N 17%"}, {"frequency_cm-1": 326, "symmetry": "T", "area_percent_of_strongest": "<1", "kinetic_energy_and_motion": "N 62%, H 21%; shifts NH₂ groups"}, {"frequency_cm-1": 329, "symmetry": "T", "area_percent_of_strongest": "<1", "kinetic_energy_and_motion": "N 42%, Li 41%, H 18%"}, {"frequency_cm-1": 330, "symmetry": "A", "area_percent_of_strongest": "<1", "kinetic_energy_and_motion": "N 41%, Li 38%, H 18%"}, {"frequency_cm-1": 334, "symmetry": "A", "area_percent_of_strongest": 4, "kinetic_energy_and_motion": "Li 44%, N 29%, H 27%"}, {"frequency_cm-1": 354, "symmetry": "E", "area_percent_of_strongest": 6, "kinetic_energy_and_motion": "H 53%, N 25%, Li 21%; turns NH₂ groups"}, {"frequency_cm-1": 355, "symmetry": "T", "area_percent_of_strongest": "<1", "kinetic_energy_and_motion": "N 40%, H 32%, Li 27%"}, {"frequency_cm-1": 361, "symmetry": "T", "area_percent_of_strongest": "<1", "kinetic_energy_and_motion": "Li 52%, H 30%, N 17%"}, {"frequency_cm-1": 362, "symmetry": "A", "area_percent_of_strongest": 1, "kinetic_energy_and_motion": "H 61%, N 19%, Li 16%"}, {"frequency_cm-1": 363, "symmetry": "E", "area_percent_of_strongest": "<1", "kinetic_energy_and_motion": "N 64%, Li 22%; shifts NH₂ groups"}, {"frequency_cm-1": 365, "symmetry": "T", "area_percent_of_strongest": "<1", "kinetic_energy_and_motion": "Li 41%, H 32%, N 27%"}, {"frequency_cm-1": 379, "symmetry": "A", "area_percent_of_strongest": "<1", "kinetic_energy_and_motion": "H 34%, Li 24%, N 22%"}, {"frequency_cm-1": 384, "symmetry": "T", "area_percent_of_strongest": "<1", "kinetic_energy_and_motion": "H 37%, Li 35%, N 24%"}, {"frequency_cm-1": 387, "symmetry": "T", "area_percent_of_strongest": "<1", "kinetic_energy_and_motion": "Li 46%, N 39%"}, {"frequency_cm-1": 396, "symmetry": "T", "area_percent_of_strongest": "<1", "kinetic_energy_and_motion": "H 59%, Li 31%"}, {"frequency_cm-1": 409, "symmetry": "E", "area_percent_of_strongest": "<1", "kinetic_energy_and_motion": "H 61%, Li 26%"}, {"frequency_cm-1": 419, "symmetry": "T", "area_percent_of_strongest": 5, "kinetic_energy_and_motion": "H 52%, Li 35%"}, {"frequency_cm-1": 427, "symmetry": "T", "area_percent_of_strongest": "<1", "kinetic_energy_and_motion": "H 45%, Li 32%, N 22%"}, {"frequency_cm-1": 439, "symmetry": "T", "area_percent_of_strongest": 2, "kinetic_energy_and_motion": "H 44%, Li 40%"}, {"frequency_cm-1": 443, "symmetry": "A", "area_percent_of_strongest": "<1", "kinetic_energy_and_motion": "Li 59%, H 24%, N 16%"}, {"frequency_cm-1": 449, "symmetry": "E", "area_percent_of_strongest": 2, "kinetic_energy_and_motion": "Li 58%, H 32%"}, {"frequency_cm-1": 479, "symmetry": "T", "area_percent_of_strongest": 2, "kinetic_energy_and_motion": "Li 65%, H 18%, N 16%"}, {"frequency_cm-1": 483, "symmetry": "A", "area_percent_of_strongest": "<1", "kinetic_energy_and_motion": "Li 45%, H 40%"}, {"frequency_cm-1": 502, "symmetry": "T", "area_percent_of_strongest": "<1", "kinetic_energy_and_motion": "Li 74%, H 17%"}, {"frequency_cm-1": 507, "symmetry": "E", "area_percent_of_strongest": "<1", "kinetic_energy_and_motion": "Li 71%"}, {"frequency_cm-1": 522, "symmetry": "T", "area_percent_of_strongest": "<1", "kinetic_energy_and_motion": "Li 80%"}, {"frequency_cm-1": 528, "symmetry": "T", "area_percent_of_strongest": 3, "kinetic_energy_and_motion": "Li 66%, H 22%"}, {"frequency_cm-1": 582, "symmetry": "T", "area_percent_of_strongest": 2, "kinetic_energy_and_motion": "H 87%; turns NH₂ groups"}, {"frequency_cm-1": 596, "symmetry": "T", "area_percent_of_strongest": 3, "kinetic_energy_and_motion": "H 74%, Li 24%; turns NH₂ groups"}, {"frequency_cm-1": 610, "symmetry": "E", "area_percent_of_strongest": 15, "kinetic_energy_and_motion": "H 92%; turns NH₂ groups"}, {"frequency_cm-1": 661, "symmetry": "T", "area_percent_of_strongest": "<1", "kinetic_energy_and_motion": "H 83%; turns NH₂ groups"}, {"frequency_cm-1": 662, "symmetry": "A", "area_percent_of_strongest": 1, "kinetic_energy_and_motion": "H 93%; turns NH₂ groups"}, {"frequency_cm-1": 680, "symmetry": "T", "area_percent_of_strongest": "<1", "kinetic_energy_and_motion": "H 79%, Li 18%; turns NH₂ groups"}, {"frequency_cm-1": 680, "symmetry": "E", "area_percent_of_strongest": 7, "kinetic_energy_and_motion": "H 86%; turns NH₂ groups"}, {"frequency_cm-1": 695, "symmetry": "T", "area_percent_of_strongest": "<1", "kinetic_energy_and_motion": "H 82%; turns NH₂ groups"}, {"frequency_cm-1": 733, "symmetry": "A", "area_percent_of_strongest": "<1", "kinetic_energy_and_motion": "H 80%; turns NH₂ groups"}, {"frequency_cm-1": 751, "symmetry": "T", "area_percent_of_strongest": "<1", "kinetic_energy_and_motion": "H 79%, Li 19%; turns NH₂ groups"}, {"frequency_cm-1": 1087, "symmetry": "T", "area_percent_of_strongest": "<1", "kinetic_energy_and_motion": "H 83%, B 16%; bends BH₄ groups"}, {"frequency_cm-1": 1090, "symmetry": "T", "area_percent_of_strongest": "<1", "kinetic_energy_and_motion": "H 84%, B 16%; bends BH₄ groups"}, {"frequency_cm-1": 1091, "symmetry": "E", "area_percent_of_strongest": "<1", "kinetic_energy_and_motion": "H 84%, B 16%; bends BH₄ groups"}, {"frequency_cm-1": 1246, "symmetry": "A", "area_percent_of_strongest": 2, "kinetic_energy_and_motion": "H 86%; bends BH₄ groups"}, {"frequency_cm-1": 1250, "symmetry": "T", "area_percent_of_strongest": "<1", "kinetic_energy_and_motion": "H 86%; bends BH₄ groups"}, {"frequency_cm-1": 1293, "symmetry": "T", "area_percent_of_strongest": 8, "kinetic_energy_and_motion": "H 100%; bends BH₄ groups"}, {"frequency_cm-1": 1296, "symmetry": "E", "area_percent_of_strongest": 1, "kinetic_energy_and_motion": "H 100%; bends BH₄ groups"}, {"frequency_cm-1": 1297, "symmetry": "T", "area_percent_of_strongest": 4, "kinetic_energy_and_motion": "H 100%; bends BH₄ groups"}, {"frequency_cm-1": 1531, "symmetry": "T", "area_percent_of_strongest": "<1", "kinetic_energy_and_motion": "H 92%; bends NH₂ groups"}, {"frequency_cm-1": 1539, "symmetry": "T", "area_percent_of_strongest": "<1", "kinetic_energy_and_motion": "H 92%; bends NH₂ groups"}, {"frequency_cm-1": 1545, "symmetry": "A", "area_percent_of_strongest": 1, "kinetic_energy_and_motion": "H 92%; bends NH₂ groups"}, {"frequency_cm-1": 1548, "symmetry": "T", "area_percent_of_strongest": "<1", "kinetic_energy_and_motion": "H 92%; bends NH₂ groups"}, {"frequency_cm-1": 1556, "symmetry": "E", "area_percent_of_strongest": "<1", "kinetic_energy_and_motion": "H 92%; bends NH₂ groups"}, {"frequency_cm-1": 2374, "symmetry": "A", "area_percent_of_strongest": 93, "kinetic_energy_and_motion": "H 100%; stretches B–H symmetrically"}, {"frequency_cm-1": 2375, "symmetry": "T", "area_percent_of_strongest": "<1", "kinetic_energy_and_motion": "H 100%; stretches B–H symmetrically"}, {"frequency_cm-1": 2410, "symmetry": "T", "area_percent_of_strongest": 6, "kinetic_energy_and_motion": "H 91%; stretches B–H antisymmetrically"}, {"frequency_cm-1": 2419, "symmetry": "T", "area_percent_of_strongest": 2, "kinetic_energy_and_motion": "H 91%; stretches B–H antisymmetrically"}, {"frequency_cm-1": 2423, "symmetry": "E", "area_percent_of_strongest": 20, "kinetic_energy_and_motion": "H 91%; stretches B–H antisymmetrically"}, {"frequency_cm-1": 2435, "symmetry": "A", "area_percent_of_strongest": "<1", "kinetic_energy_and_motion": "H 90%; stretches B–H antisymmetrically"}, {"frequency_cm-1": 2443, "symmetry": "T", "area_percent_of_strongest": 13, "kinetic_energy_and_motion": "H 90%; stretches B–H antisymmetrically"}, {"frequency_cm-1": 3416, "symmetry": "T", "area_percent_of_strongest": 13, "kinetic_energy_and_motion": "H 96%; stretches N–H symmetrically"}, {"frequency_cm-1": 3416, "symmetry": "A", "area_percent_of_strongest": 100, "kinetic_energy_and_motion": "H 96%; stretches N–H symmetrically"}, {"frequency_cm-1": 3417, "symmetry": "T", "area_percent_of_strongest": 2, "kinetic_energy_and_motion": "H 96%; stretches N–H symmetrically"}, {"frequency_cm-1": 3418, "symmetry": "T", "area_percent_of_strongest": 2, "kinetic_energy_and_motion": "H 96%; stretches N–H symmetrically"}, {"frequency_cm-1": 3419, "symmetry": "E", "area_percent_of_strongest": "<1", "kinetic_energy_and_motion": "H 96%; stretches N–H symmetrically"}, {"frequency_cm-1": 3494, "symmetry": "T", "area_percent_of_strongest": 12, "kinetic_energy_and_motion": "H 92%; stretches N–H antisymmetrically"}, {"frequency_cm-1": 3495, "symmetry": "T", "area_percent_of_strongest": 2, "kinetic_energy_and_motion": "H 92%; stretches N–H antisymmetrically"}, {"frequency_cm-1": 3495, "symmetry": "A", "area_percent_of_strongest": "<1", "kinetic_energy_and_motion": "H 92%; stretches N–H antisymmetrically"}, {"frequency_cm-1": 3496, "symmetry": "T", "area_percent_of_strongest": 8, "kinetic_energy_and_motion": "H 92%; stretches N–H antisymmetrically"}, {"frequency_cm-1": 3497, "symmetry": "E", "area_percent_of_strongest": 15, "kinetic_energy_and_motion": "H 92%; stretches N–H antisymmetrically"}], "optical_modes_by_where_symmetry_allows_them": {"Raman": "17A + 17E", "Raman and infrared": "54T"}, "mean_electronic_permittivity": 2.54}, "structure": {"cell": {"a": 10.472}, "sites": [["Li", "8a", 0.267, 0.267, 0.267], ["Li", "12b", 0.7304, 0, 0.25], ["Li", "12b", 0.9676, 0, 0.25], ["B", "8a", 0.1385, 0.1385, 0.1385], ["N", "24c", 0.1104, 0.3675, 0.8475], ["H", "8a", 0.0713, 0.0713, 0.0713], ["H", "24c", 0.0547, 0.4468, 0.8568], ["H", "24c", 0.0721, 0.3346, 0.3689], ["H", "24c", 0.1056, 0.1324, 0.2501]], "relaxed_in": "r²SCAN", "starting_structure": "a measured one from the Crystallography Open Database"}, "ground_state": {"method": "r²SCAN", "program": "dft", "energy_above_hull_meV_per_atom": 5, "magnetic_order": "none"}, "notes_on_the_results": {"notes": ["The line at 2374 cm⁻¹ is 93% as strong as the strongest, so a small error could make them change places.", "In the vibration at 3416 cm⁻¹, with the largest move of an atom taken as 0.1 Å, the first-order changes of length include +0.10 Å for N–H (1.02 Å long).", "For the three strongest lines, the sites with at least 15% of the kinetic energy are: H3 (50%) and H2 (46%) in the A line at 3416 cm⁻¹; H4 (75%) and H1 (25%) in the A line at 2374 cm⁻¹; H4 (91%) in the E line at 2423 cm⁻¹. An element's sites are numbered in the structure's order.", "The remaining notes are on the crystal's structure and ground state.", "Its volume ends 6% smaller than in the measured structure from which it began, which is beyond the usual error."]}, "run_times": {"this_property": ["r²SCAN DFPT Γ-point phonons, permittivity and Born charges with their ground state (72 atoms, 3×3×3 k-mesh, further k-points of its own for the field's response): 2.5 min on 16 vCPUs (AMD EPYC).", "r²SCAN DFPT Raman tensors and χ⁽²⁾ with their ground state (72 atoms, 2×2×2 k-mesh, further k-points of its own for the field's response): 62 s on 16 vCPUs (Intel Xeon).", "Together these used 56 vCPU-minutes."]}}